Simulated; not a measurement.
{"material": "amorphous Si₈₁La₁₀B₉ oxynitride with 77% N", "nominal_atomic_percent": {"B": 3.79, "La": 4.21, "N": 44.59, "O": 13.32, "Si": 34.1}, "how_its_cells_were_made": "The learned potential PET-MAD-S 1.6 cooled 6 melts of about 101 atoms (starting temperature 4000 to 4300 K) at 110 to 120 K/ps, with its pressure corrected to DFT's, to 45% of their starting temperature, and then to 300 K in a few ps. VASP, in r²SCAN+rVV10 without spin, then relaxed each glass's atoms and volume at 0 K. Springs kept the hot anions from pairing. So fast a quench leaves more disorder than a real glass has, and the composition may really crystallise or unmix.", "cell": "Number 1 of 6. One cell's values scatter about the glass's.", "atoms_in_the_cell": {"B": 4, "La": 4, "N": 46, "O": 13, "Si": 35}, "structure": {"method": "A learned potential's quench, last relaxed in r²SCAN+rVV10 by our DFT code.", "cubic_cell_side_angstrom": 10.578, "positions_angstrom": {"B": [[3.24, 1.07, 8.65], [8.39, 4.33, 3.76], [0.83, 10.15, 4.25], [5.88, 9.62, 1.21]], "La": [[6.66, 8.47, 7.08], [5.02, 0.28, 4.15], [9.31, 9.0, 10.57], [2.59, 6.24, 8.27]], "N": [[1.92, 1.22, 7.94], [7.27, 6.29, 10.29], [8.6, 1.03, 5.77], [9.08, 2.97, 3.78], [1.4, 5.53, 10.38], [2.58, 3.77, 1.7], [0.8, 7.53, 6.62], [1.89, 5.13, 5.83], [6.01, 7.32, 3.84], [10.37, 7.33, 1.28], [3.26, 10.55, 9.57], [2.56, 7.11, 2.0], [9.99, 2.12, 9.2], [4.91, 6.94, 0.17], [7.28, 5.79, 7.35], [10.1, 0.14, 4.1], [4.39, 5.68, 4.37], [0.51, 6.98, 3.88], [0.59, 2.32, 5.7], [9.21, 7.39, 8.61], [2.03, 2.82, 10.05], [5.35, 4.65, 9.14], [2.89, 7.86, 4.83], [7.09, 2.32, 9.4], [1.59, 9.62, 3.08], [5.88, 0.35, 0.62], [3.18, 1.01, 1.48], [2.91, 8.66, 7.66], [2.28, 8.1, 10.32], [9.07, 5.16, 2.77], [4.45, 9.23, 1.35], [9.91, 5.11, 5.93], [8.7, 0.68, 0.54], [5.89, 1.52, 6.14], [1.48, 10.16, 5.58], [4.53, 4.02, 6.58], [6.94, 8.66, 1.46], [4.78, 6.68, 6.84], [8.13, 3.31, 7.04], [7.3, 4.78, 4.61], [4.85, 2.83, 0.41], [5.86, 4.9, 1.91], [10.44, 3.18, 1.09], [4.35, 1.98, 8.41], [7.28, 9.81, 4.13], [8.99, 8.99, 6.35]], "O": [[8.92, 4.58, 9.18], [8.64, 7.72, 3.31], [0.62, 0.5, 0.8], [0.8, 4.19, 3.44], [7.24, 2.63, 1.45], [0.98, 3.84, 7.86], [0.45, 9.28, 8.66], [1.44, 1.7, 3.14], [5.01, 8.95, 5.58], [3.37, 1.45, 5.9], [5.29, 2.38, 3.18], [6.7, 8.82, 9.41], [3.11, 3.33, 4.38]], "Si": [[9.79, 6.75, 2.75], [2.07, 3.23, 3.19], [10.07, 8.31, 7.47], [1.32, 4.04, 0.49], [5.8, 5.46, 0.18], [1.04, 2.45, 8.73], [7.18, 8.38, 3.22], [1.77, 1.12, 6.25], [1.32, 6.94, 0.72], [1.95, 7.87, 3.39], [2.15, 9.25, 9.01], [4.53, 2.3, 6.74], [3.63, 7.81, 0.88], [10.03, 3.78, 2.61], [3.5, 4.63, 5.28], [8.56, 3.05, 8.74], [8.72, 10.04, 5.04], [7.42, 1.98, 6.31], [5.91, 5.61, 3.59], [5.43, 2.92, 9.39], [3.21, 2.56, 0.71], [10.04, 1.64, 0.33], [1.67, 0.44, 2.08], [4.59, 7.35, 5.11], [8.16, 4.86, 6.17], [2.15, 8.65, 6.18], [8.26, 6.04, 8.88], [7.24, 1.42, 0.35], [5.52, 5.29, 7.43], [0.59, 6.3, 5.44], [6.45, 7.76, 10.58], [9.79, 1.73, 4.75], [5.78, 3.17, 1.9], [0.64, 3.97, 6.26], [4.16, 0.08, 0.46]]}}, "density": {"method": "The volume that VASP's r²SCAN+rVV10 gave after the learned potential's quench.", "known_error": "It was 4% from the measured density (root mean square) in 45 oxide glasses and dense films.", "g_per_cm3": 3.42}, "thermal_conductivity": {"method": "Calculated by the harmonic theory of Allen and Feldman, in r²SCAN+rVV10 without spin, by our plane-wave PAW DFT code. That relaxed the cell's atoms again at its volume, to 0.003 eV/Å, and found its force constants by perturbation theory, at 500 eV and Γ. They were interpolated to 4×4×4 wavevectors, with the long-ranged forces of the Born charges. A mode's diffusivity sums its couplings to the others by the heat flux, and we gave that sum's delta function a Gaussian's standard deviation of 1.7 meV, which is four spacings of the lower half of the modes. The modes have Bose–Einstein statistics, and the structure is frozen at every temperature. Anharmonicity, the long free paths of sound waves, any electrons' heat and a film's interfaces are left out.", "known_error": "It usually reads low, and it failed its check on films. For about 55 bulk oxide glasses at room temperature, it gave a median 0.8 of the measured value, and 0.65 to 1.1 for eight in ten. About a quarter of those were measured as diffusivities, which we multiplied by our own heat capacities. For 19 oxide and nitride films the median was 0.8 too, but that range was 0.5 to 1.6, and it predicted the changes between one laboratory's films no better than assuming none. In–Zn and In–Ga–Zn oxides read 0.45 to 0.75, and no oxide of Hf or Zr could be checked. Other temperatures are nearly unchecked, and the cold values can be much lower still, as Si₃N₄'s was at 100 K.", "at_300_k_w_per_m_k": 1.09, "along_x_y_and_z_at_300_k_w_per_m_k": [1.14, 1.11, 1.01], "by_temperature_w_per_m_k": {"100 K": 0.385, "150 K": 0.634, "200 K": 0.828, "250 K": 0.975, "300 K": 1.09, "400 K": 1.24, "500 K": 1.33, "600 K": 1.39}}, "dielectric_response": {"method": "Perturbation theory in r²SCAN+rVV10 by our DFT code, on a shifted 2×2×2 mesh, with the ions' part from the harmonic modes at Γ. One soft mode can dominate that part in a cell.", "known_error": "These weren't themselves checked against measurements. In 356 oxide cells both constants were a median 2% above those of a method in VASP, whose static constant erred by about 25% against measured oxides. That one was 1.6 to 1.8 times too high for five of nine films with much La or Zr, and only 0.4 to 0.6 of the four highest measured constants, those of Nb₂O₅, SrTa₂O₆, LaLuO₃ and a bismuth borate.", "electronic_dielectric_constant": 3.96, "static_dielectric_constant": 9.38, "mean_born_charges_e": {"B": 2.09, "La": 4.06, "N": -2.43, "O": -2.09, "Si": 3.27}}, "run_times": ["r²SCAN+rVV10 relaxation, perturbation theory with a field and Allen–Feldman sums in our DFT code (102 atoms): 424 s on 16 vCPUs (AMD EPYC)."]}